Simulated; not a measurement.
{"formula": "Na2Li(NH2)3", "space_group": "P4_2/m", "property": "electric field gradients and quadrupole couplings", "method": {"name": "r²SCAN", "program": "dft", "known_error": "In our tests on 74 crystals, 83 quadrupole couplings of various elements lay typically 10% from the measured ones, and within 25% four times in five, though small ones can be far off."}, "notes": ["The gradients are for atoms at rest. Vzz is the tensor's principal value of largest size. A coupling is the size of eQVzz/h, for the isotope's tabulated quadrupole moment Q (Stone, IAEA, INDC(NDS)-0833, 2021). A site's number counts its element's sites in the structure's order.", "Our tests had no ²H, and no ¹⁴N in a molecule. Where water or a CH₃, NH₃ or NH₄ group turns, a measured coupling is an average, and can be far smaller.", "The remaining notes are on the crystal's structure and ground state.", "The gap in r²SCAN is typically 20 to 30% too narrow, by our tests."], "caution": "Some of these results are doubtful; see the notes after them.", "structure": {"cell": {"a": 6.2, "c": 10.866}, "sites": [["Na", "2a", 0, 0, 0], ["Na", "2f", 0.5, 0.5, 0.25], ["Na", "4i", 0, 0.5, 0.1425], ["Li", "4j", 0.3578, 0.3473, 0], ["N", "4j", 0.2742, 0.6607, 0], ["N", "8k", 0.2015, 0.7236, 0.3389], ["H", "8k", 0.0557, 0.6554, 0.3586], ["H", "8k", 0.1652, 0.1627, 0.2266], ["H", "8k", 0.2432, 0.3082, 0.4263]], "relaxed_in": "r²SCAN", "starting_structure": "a calculated one from the Materials Project"}, "values": {"sites": {"Na1": {"Vzz_1e21_V_per_m2": -0.73, "asymmetry": 0.43, "Vzz_axis": "at right angles to c", "isotope": "23Na", "quadrupole_coupling_size_MHz": 1.83, "highest_NQR_line_MHz": 0.943}, "Na2": {"Vzz_1e21_V_per_m2": 1.67, "asymmetry": 0.0, "Vzz_axis": "along c", "isotope": "23Na", "quadrupole_coupling_size_MHz": 4.21, "highest_NQR_line_MHz": 2.1}, "Na3": {"Vzz_1e21_V_per_m2": -0.4, "asymmetry": 0.02, "Vzz_axis": "at right angles to c", "isotope": "23Na", "quadrupole_coupling_size_MHz": 1.01, "highest_NQR_line_MHz": 0.506}, "Li": {"Vzz_1e21_V_per_m2": 0.125, "asymmetry": 0.08, "isotope": "7Li", "quadrupole_coupling_size_MHz": 0.121, "highest_NQR_line_MHz": 0.061}, "N1": {"Vzz_1e21_V_per_m2": -7.36, "asymmetry": 0.86, "isotope": "14N", "quadrupole_coupling_size_MHz": 3.64, "highest_NQR_line_MHz": 3.51}, "N2": {"Vzz_1e21_V_per_m2": -7.29, "asymmetry": 0.86, "isotope": "14N", "quadrupole_coupling_size_MHz": 3.6, "highest_NQR_line_MHz": 3.47}, "H1": {"Vzz_1e21_V_per_m2": 3.84, "asymmetry": 0.12, "isotope": "2H", "quadrupole_coupling_size_MHz": 0.266, "highest_NQR_line_MHz": 0.207}, "H2": {"Vzz_1e21_V_per_m2": 3.82, "asymmetry": 0.14, "isotope": "2H", "quadrupole_coupling_size_MHz": 0.264, "highest_NQR_line_MHz": 0.207}, "H3": {"Vzz_1e21_V_per_m2": 3.8, "asymmetry": 0.12, "isotope": "2H", "quadrupole_coupling_size_MHz": 0.263, "highest_NQR_line_MHz": 0.205}}}, "ground_state": {"method": "r²SCAN", "program": "dft", "energy_above_hull_meV_per_atom": 0, "magnetic_order": "none"}, "notes_on_the_results": {"notes": ["Where the asymmetry is near 1, Vzz's sign and axis say little."]}, "run_times": {"this_property": ["r²SCAN single point with electric field gradients (48 atoms, 100 k-points): 6 s on 16 vCPUs (AMD EPYC)."]}}